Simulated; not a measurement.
{"material": "Pm-3m Sc₃InN(110) on Fd-3m YPt₂(110)", "family": "joints between two conductors", "design": {"substrate": "YPt2", "film": "Sc3InN", "fit": 1}, "method": "One abrupt interface between two stoichiometric slabs in vacuum, at 0 K, with the film strained to the substrate. Indices are on the axes of each space group's standard setting. Each crystal was relaxed beforehand in r²SCAN+rVV10 in VASP. The learned potential PET-MAD ranked its faces and endings, and with D3 chose the arrangement, and but for magnetic metals and some other magnets set the film's thinning and inner displacements and each slab's far face, which DFT holds as they are. r²SCAN+rVV10 in our DFT code (PAW, 480 eV, dipole correction) relaxed up to 6 Å on each side of the interface, and the same atoms of each slab alone, for up to three pairs of endings. The values are those of the pair with the highest work of separation less the cost of its two cuts, which is the potential's less what the bare slabs gain in DFT.", "check_against_measurements": {"summary": "The works were compared with published values for 30 pairs. The 6 pairs of solid elements, whose values rest on estimated surface energies, were 0.27 J/m² off (root mean square), but the 24 of a metal on a carbide, nitride or boride, mostly measured as liquid drops and then raised by 28% (the median by which the solid metals' calculated surface energies exceed their liquids' measured surface tensions), were 1.3 J/m² too high on average, and their differences hardly beat predicting none (1.15 against 1.26 J/m²). The work functions of 41 faces, nearly all of elements, were 0.31 eV off, and 0.11 eV too low on average. Works between other compounds, and the distance, are unchecked. About a fifth of the library was added after this comparison: most of its magnets, ordered alloys and semimetals, every crystal of over 24 atoms, and those with Pr, Nd or a noble gas.", "properties": {"work of separation": {"bar": "missed, with an error in a change of 1.18 J/m², against a bar of 0.45 and 1.44 for predicting no change", "least_change_taken_as_resolved": "1.45 J/m²"}, "contact potential": {"bar": "missed, with an error in a change of 0.41 eV, against a bar of 0.30 and 0.82 for predicting no change", "least_change_taken_as_resolved": "0.45 eV"}}}, "warnings": ["Nothing tests how far the two crystals would react in time, or whether this interface could be grown. Other faces, endings or oxygen contents can give very different values."], "substrate": {"formula": "YPt2", "space_group": "Fd-3m", "lattice_lengths_A": [7.633, 7.633, 7.633], "face": "(110)", "cells_in_the_ending": 1, "outer_planes_before_relaxing": "Pt₂, Y₂Pt₂ at 1.3 Å, Pt₂ at 2.7 Å", "on_the_relaxed_bare_face": "each element's outermost atom lies at a depth of 0.0 Å for Pt and 1.0 Å for Y", "bare_work_function_eV": 4.42}, "film": {"formula": "Sc3InN", "space_group": "Pm-3m", "lattice_lengths_A": [4.453, 4.453, 4.453], "face": "(110)", "cells_in_the_ending": 1, "outer_planes_before_relaxing": "Sc, ScInN at 1.6 Å (the cut goes through a plane of Sc₂, and leaves it partly filled, with Sc)", "on_the_relaxed_bare_face": "each element's outermost atom lies at a depth of 0.0 Å for Sc, 1.4 Å for N and 1.4 Å for In", "note": "The lattice lengths are the unstrained crystal's, and the bare levels the strained film's.", "bare_work_function_eV": 2.9}, "fit": "3 cells of Sc₃InN(110) on 2 of YPt₂(110), with [1-11] along [001], in 82.4 Å² and 120 atoms; the film is strained by −1.0% and −1.0% in the plane and +0.7% along its normal", "values": {"work_of_separation_J_per_m2": 3.07, "shortest_distance_across_A": 2.61, "contact_potential_eV": -1.51}, "standard_errors": {}, "definitions": {"work_of_separation_J_per_m2": "The energy to part the interface into two relaxed slabs, with the film still strained.", "shortest_distance_across_A": "The shortest distance between an atom of the substrate and one of the film.", "contact_potential_eV": "The film's work function less the substrate's, on the bare faces that join."}, "search": ["the learned potential PET-MAD, with D3's dispersion, relaxed 32 placings of 3 pairs of endings, and has a work of separation of 3.25 J/m² for this one", "YPt₂ ends, before relaxing and in one cell of its face, in Pt₂, Y₂Pt₂ at 1.3 Å, Pt₂ at 2.7 Å", "Sc₃InN ends, before relaxing and in one cell of its face, in Sc, ScInN at 1.6 Å (the cut goes through a plane of Sc₂, and leaves it partly filled, with Sc)"], "other_endings": ["in the same DFT with YPt₂ ending in Pt, Y₂Pt₂ at 1.3 Å, Pt₂ at 2.7 Å (the cut goes through a plane of Pt₂, and leaves it partly filled, with Pt), which ranks 0.26 J/m² behind: contact potential −1.21 eV and work of separation 2.74 J/m², with a bare work function of 4.11 eV for YPt₂ and N–Pt nearest across (its joined cell's furthest atom, of Sc, moved 2.81 Å; less sure, for a rearranged joined cell and the start of a reaction or of mixing)", "in the same DFT with YPt₂ ending in Y₂Pt₂, Pt₂ at 1.3 Å, Y₂Pt₂ at 2.7 Å, which ranks 0.40 J/m² behind: contact potential −0.53 eV and work of separation 2.66 J/m², with a bare work function of 3.43 eV for YPt₂ and Sc–Pt nearest across (its joined cell's furthest atom, of Sc, moved 3.01 Å; less sure, for a rearranged joined cell)"], "bonding": "shortest distance across 2.61 Å (Sc–Pt, the film's atom first); contacts within 1.17 times their covalent radii and 0.7 Å of both atoms' shortest: Sc–Pt 17.0 per nm² at 2.61–2.96 Å, In–Pt 4.9 per nm² at 2.77–3.00 Å, Sc–Y 3.6 per nm² at 3.20–3.26 Å", "structure": {"cell_A": [[0.0, 7.633, 0.0], [-10.794, 0.0, 0.0], [0.0, 0.0, 38.4]], "symbols": "Y Y Pt Pt Pt Pt Y Y Pt Pt Pt Pt Y Y Pt Pt Pt Pt Y Y Pt Pt Pt Pt Y Y Pt Pt Pt Pt Y Y Pt Pt Pt Pt Y Y Pt Pt Pt Pt Y Y Pt Pt Pt Pt Y Y Pt Pt Pt Pt Y Y Pt Pt Pt Pt Sc Sc In N Sc Sc Sc In N Sc Sc Sc In N Sc Sc Sc In N Sc Sc Sc In N Sc Sc Sc In N Sc Sc Sc In N Sc Sc Sc In N Sc Sc Sc In N Sc Sc Sc In N Sc Sc Sc In N Sc Sc Sc In N Sc", "substrate_atoms": 60, "positions_from_the_learned_potential_A": [[-5.39, 5.87, 6.6], [-2.7, 3.68, 6.6], [-1.35, 0.95, 6.93], [-4.05, 0.96, 6.93], [-2.7, 6.4, 7.54], [-5.4, 3.14, 7.54], [-2.69, 1.9, 9.31], [-5.39, 0.01, 9.31], [-4.04, 4.76, 9.22], [-1.34, 4.78, 9.22], [-5.4, 2.85, 10.49], [-2.7, 6.69, 10.49], [-5.4, 5.72, 11.86], [-2.7, 3.82, 11.86], [-1.35, 0.95, 11.86], [-4.05, 0.95, 11.86], [-2.7, 6.68, 13.21], [-5.4, 2.86, 13.21], [-2.69, 1.91, 14.53], [-5.42, 0.05, 14.48], [-4.08, 4.81, 14.55], [-1.37, 4.75, 14.51], [-5.46, 2.89, 15.86], [-2.63, 6.7, 15.88], [-5.37, 5.89, 17.13], [-2.63, 3.87, 17.17], [-1.29, 0.83, 17.44], [-3.98, 1.03, 17.11], [-2.86, 6.45, 18.61], [-5.19, 3.2, 18.49], [-10.79, 5.87, 6.6], [-8.09, 3.68, 6.6], [-6.74, 0.95, 6.93], [-9.44, 0.96, 6.93], [-8.1, 6.4, 7.54], [-0.0, 3.14, 7.54], [-8.09, 1.9, 9.31], [-10.79, 0.01, 9.31], [-9.44, 4.76, 9.22], [-6.74, 4.78, 9.22], [-0.0, 2.85, 10.49], [-8.1, 6.69, 10.49], [0.0, 5.72, 11.86], [-8.1, 3.82, 11.86], [-6.75, 0.95, 11.86], [-9.44, 0.95, 11.86], [-8.1, 6.68, 13.21], [0.0, 2.86, 13.21], [-8.1, 1.93, 14.55], [-10.79, 0.0, 14.54], [-9.46, 4.76, 14.6], [-6.78, 4.75, 14.49], [-0.1, 2.82, 15.91], [-8.03, 6.66, 15.89], [-10.75, 5.69, 17.2], [-8.12, 3.59, 17.4], [-6.7, 0.95, 17.27], [-9.42, 0.94, 17.14], [-8.21, 6.42, 18.56], [-0.0, 3.03, 18.62], [-8.4, 2.45, 31.8], [-7.66, 7.3, 30.65], [-5.86, 2.23, 30.42], [-9.33, 1.13, 30.51], [-6.74, 4.79, 29.1], [-8.53, 2.26, 28.84], [-5.78, 2.33, 27.36], [-7.61, 7.39, 27.38], [-7.59, 3.6, 27.36], [-8.48, 2.33, 25.8], [-6.68, 4.88, 25.8], [-7.58, 7.44, 24.22], [-5.79, 2.3, 24.21], [-9.39, 1.06, 24.24], [-6.82, 4.78, 22.79], [-8.58, 2.31, 22.46], [-5.91, 2.14, 20.77], [-7.68, 7.37, 21.19], [-7.55, 3.66, 21.15], [-6.51, 5.02, 19.95], [-1.2, 5.0, 31.8], [-0.47, 2.21, 30.65], [-9.45, 4.78, 30.42], [-2.13, 3.67, 30.51], [-10.34, 7.33, 29.1], [-1.34, 4.8, 28.84], [-9.38, 4.88, 27.36], [-0.41, 2.3, 27.38], [-0.39, 6.14, 27.36], [-1.28, 4.88, 25.8], [-10.28, 7.42, 25.8], [-0.4, 2.32, 24.24], [-9.41, 4.85, 24.28], [-2.2, 3.6, 24.22], [-10.28, 7.35, 22.71], [-1.22, 4.8, 22.58], [-9.57, 4.8, 20.5], [-0.53, 2.32, 21.23], [-0.28, 6.2, 21.17], [-10.28, 0.24, 19.62], [-4.8, 7.54, 31.8], [-4.07, 4.76, 30.65], [-2.26, 7.32, 30.42], [-5.73, 6.22, 30.51], [-3.15, 2.24, 29.1], [-4.93, 7.35, 28.84], [-2.18, 7.42, 27.36], [-4.01, 4.84, 27.38], [-3.99, 1.05, 27.36], [-4.88, 7.42, 25.8], [-3.08, 2.34, 25.8], [-3.98, 4.86, 24.14], [-2.21, 7.38, 24.23], [-5.79, 6.12, 24.22], [-3.14, 2.26, 22.65], [-4.96, 7.27, 22.44], [-2.18, 7.14, 21.07], [-3.75, 4.64, 20.72], [-3.98, 1.0, 21.2], [-3.03, 1.73, 19.5]], "relaxed_positions_A": [[-5.39, 5.87, 6.6], [-2.7, 3.68, 6.6], [-1.35, 0.95, 6.93], [-4.05, 0.96, 6.93], [-2.7, 6.4, 7.54], [-5.4, 3.14, 7.54], [-2.69, 1.9, 9.31], [-5.39, 0.01, 9.31], [-4.04, 4.76, 9.22], [-1.34, 4.78, 9.22], [-5.4, 2.85, 10.49], [-2.7, 6.69, 10.49], [-5.4, 5.72, 11.86], [-2.7, 3.82, 11.86], [-1.35, 0.95, 11.86], [-4.05, 0.95, 11.86], [-2.7, 6.68, 13.21], [-5.4, 2.86, 13.21], [-2.68, 1.93, 14.54], [-5.41, 0.04, 14.47], [-3.99, 4.74, 14.55], [-1.28, 4.82, 14.53], [-5.44, 2.92, 15.9], [-2.66, 6.67, 15.89], [-5.33, 5.9, 17.12], [-2.6, 3.86, 17.21], [-1.29, 0.85, 17.38], [-3.99, 1.03, 17.12], [-2.76, 6.49, 18.64], [-5.18, 3.2, 18.53], [-10.79, 5.87, 6.6], [-8.09, 3.68, 6.6], [-6.74, 0.95, 6.93], [-9.44, 0.96, 6.93], [-8.1, 6.4, 7.54], [-0.0, 3.14, 7.54], [-8.09, 1.9, 9.31], [-10.79, 0.01, 9.31], [-9.44, 4.76, 9.22], [-6.74, 4.78, 9.22], [-0.0, 2.85, 10.49], [-8.1, 6.69, 10.49], [0.0, 5.72, 11.86], [-8.1, 3.82, 11.86], [-6.75, 0.95, 11.86], [-9.44, 0.95, 11.86], [-8.1, 6.68, 13.21], [0.0, 2.86, 13.21], [-8.08, 1.95, 14.56], [-10.77, 0.01, 14.53], [-9.37, 4.7, 14.59], [-6.69, 4.82, 14.51], [-0.08, 2.84, 15.92], [-8.06, 6.64, 15.91], [-10.72, 5.71, 17.18], [-8.1, 3.61, 17.43], [-6.7, 0.94, 17.21], [-9.41, 0.95, 17.15], [-8.22, 6.45, 18.57], [0.0, 3.02, 18.63], [-8.42, 2.43, 31.85], [-7.69, 7.28, 30.7], [-5.88, 2.21, 30.47], [-9.36, 1.11, 30.56], [-6.77, 4.77, 29.15], [-8.56, 2.24, 28.89], [-5.81, 2.31, 27.41], [-7.63, 7.36, 27.42], [-7.61, 3.57, 27.41], [-8.5, 2.31, 25.85], [-6.71, 4.86, 25.85], [-7.6, 7.42, 24.26], [-5.81, 2.29, 24.25], [-9.4, 1.05, 24.29], [-6.84, 4.78, 22.81], [-8.58, 2.31, 22.53], [-5.89, 2.18, 20.85], [-7.71, 7.41, 21.2], [-7.58, 3.67, 21.18], [-6.52, 5.05, 19.98], [-1.23, 4.97, 31.85], [-0.49, 2.19, 30.7], [-9.48, 4.75, 30.47], [-2.16, 3.65, 30.56], [-10.37, 7.31, 29.15], [-1.36, 4.78, 28.89], [-9.4, 4.85, 27.41], [-0.43, 2.27, 27.42], [-0.42, 6.12, 27.41], [-1.31, 4.85, 25.85], [-10.3, 7.4, 25.85], [-0.42, 2.29, 24.27], [-9.42, 4.84, 24.32], [-2.22, 3.57, 24.27], [-10.28, 7.35, 22.73], [-1.23, 4.79, 22.65], [-9.58, 4.8, 20.54], [-0.55, 2.31, 21.25], [-0.3, 6.16, 21.24], [-10.37, 0.24, 19.58], [-4.82, 7.52, 31.85], [-4.09, 4.74, 30.7], [-2.28, 7.3, 30.47], [-5.76, 6.2, 30.56], [-3.17, 2.22, 29.15], [-4.96, 7.33, 28.89], [-2.21, 7.4, 27.41], [-4.03, 4.82, 27.42], [-4.01, 1.03, 27.41], [-4.91, 7.4, 25.85], [-3.11, 2.31, 25.85], [-4.0, 4.84, 24.14], [-2.22, 7.37, 24.29], [-5.81, 6.11, 24.26], [-3.15, 2.24, 22.7], [-4.99, 7.29, 22.52], [-2.19, 7.13, 21.15], [-3.7, 4.61, 20.72], [-4.0, 1.0, 21.25], [-3.03, 1.65, 19.5]], "largest_force_eV_per_A": 0.021}, "run_times": ["structure search with the learned potential PET-MAD and D3 (120 atoms): 303 s on 16 vCPUs (AMD EPYC).", "r²SCAN+rVV10 relaxation of a slab in our DFT code, 7 runs (60 to 120 atoms): 61 to 614 s each on 16 vCPUs (AMD EPYC, Intel Xeon).", "r²SCAN+rVV10 single point of a slab in our DFT code, 7 runs (60 to 120 atoms): 50 to 506 s each on 16 vCPUs (AMD EPYC, Intel Xeon)."]}